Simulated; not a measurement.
{"material": "amorphous SiO₂/largely crystalline HfO₂ with an oxide layer of 50% Lu and 50% Mo", "family": "dipole layers between amorphous silica and largely crystalline hafnia", "design": {"dopant": "Lu", "codopant": "Mo", "share": 50}, "added_cations_1e14_per_cm2": {"Lu": 3.63, "Mo": 3.63}, "method": "Learned potentials made this structure. NEP89 quenched the two films, and PET-MAD relaxed them, and then, with every mass set to 25 u, melted the middle of the stack at 5000 K, held it at 3200 K for 4.5 ps, cooled it to 1400 K in 9 ps and then to 100 K, and relaxed it. r²SCAN at 500 eV (PAW, Γ point, dipole correction) then relaxed it for up to 12 steps, towards 0.12 eV/Å. Atoms tagged 0 stayed where the potentials put them, and those tagged 2 moved as one body. The undoped stacks' and crystalline oxides' values were calculated beforehand in the DFT code, with the same PAW files. A threshold shift is the vacuum step of a blank, which is the same stack with a layer of HfO₂, less this stack's.", "check_against_measurements": "This method missed its check: for six elements, differences between mean shifts were 0.32 V off, where 0.25 was allowed and predicting no change gives 0.44. That supports a large change's direction, and not its size. The other quantities are unchecked. No measured shift was compared for Lu. No measured shift was compared for Mo.", "limits": "There is no silicon channel, gate metal or fixed charge, and the layer was put at the interface by hand. The potentials have no explicit long-range electrostatics. PET-MAD's energies favour large dipoles more than r²SCAN's do, so it probably exaggerates differences between layers. The slab's free faces can set its gap. The melt's height is fixed by an assumed volume for each oxide, which the added thickness mostly repeats.", "note": "This is one small glass. Its step scatters from glass to glass by 0.6 to 1.2 V, depending on the layer, so only the mean of many is a prediction. A state's shares are as the DFT code divides it among the atoms, and another division would give other shares.", "zero_of_the_shifts": "The blank only adds HfO₂ to HfO₂, which should shift nothing, yet its vacuum step lies 0.26 ± 0.05 V from that of the stack with no layer, for an unknown cause. So the zero of these shifts is unsure by about that much, and those from the blank were mostly more negative than the measured ones. This layer's mean shift is negative from the blank and positive from the stack with no layer, so the calculation doesn't show which way it moves a threshold.", "threshold_shift_of_all_cells_V": {"mean": -0.122, "standard_error": 0.081, "cells": 127, "mean_from_the_stack_with_no_layer": 0.147}, "r2SCAN": {"vacuum_step_hafnia_less_silica_eV": -2.051, "slab_gap_eV": 2.085, "highest_filled_state_shares": {"O": 0.93, "Si": 0.03, "Hf": 0.0, "Lu": 0.03, "Mo": 0.0}, "lowest_empty_state_shares": {"O": 0.38, "Si": 0.0, "Hf": 0.03, "Lu": 0.01, "Mo": 0.58}, "threshold_shift_V": 1.024, "largest_force_left_eV_per_angstrom": 0.093, "dopants": {"Lu": {"effective_coordination_number": 5.96, "oxygen_bond_angstrom": 2.235, "share_of_its_oxygens_on_Si": 0.08, "share_of_its_oxygens_on_Hf": 0.69}, "Mo": {"effective_coordination_number": 3.92, "oxygen_bond_angstrom": 1.786, "share_of_its_oxygens_on_Si": 0.12, "share_of_its_oxygens_on_Hf": 0.41}}, "Si_O_Si_bridges": 46, "oxygens_on_one_Si": 4, "O_O_bonds": 0}, "structure_from_the_learned_potentials": {"cell_angstrom": [10.5, 10.5, 30.0], "elements": "O Si O Si O O O O O O Si O Si O O O O Si O Si O O O Si O O Si O O O O Si Si Si O O Si O Si O O O O O O O Si Si Si O Si O Si Si O Si O O O O Si O Si Si O O O O O O Si O O Hf O O O O O O O Hf O O Hf O O Hf Hf Hf Hf O O O O O Hf O O O O O Hf O Hf Hf Hf O Hf O Hf Hf O O O Hf O Hf Hf O O O O Hf O O O O O O Hf O O Hf O O Hf O O Hf Hf O O O O O Lu O O O O Mo O Lu O O O O Mo O O O Mo O Mo O O Lu O Lu", "tags": "10001100010110110101101110011001111100011100111000100111100001000000010011211212221112221112221121211221212112211211211221221222211222112112221111111111111111111111111111", "positions_angstrom": [[0.955, 3.087, 10.419], [8.499, 0.38, 6.492], [6.005, 5.307, 8.084], [9.253, 5.872, 7.026], [6.832, 1.969, 12.109], [6.865, 3.79, 10.16], [2.183, 1.842, 8.272], [8.112, 10.235, 7.935], [0.698, 2.908, 6.352], [6.225, 8.978, 9.3], [9.8, 2.844, 7.199], [10.245, 6.54, 10.708], [0.972, 1.847, 9.374], [5.594, 0.103, 7.465], [2.842, 3.708, 12.022], [9.045, 0.652, 11.271], [1.512, 9.627, 7.941], [6.568, 8.449, 10.782], [10.091, 1.973, 8.536], [9.218, 7.443, 9.824], [4.319, 4.12, 9.765], [7.318, 10.379, 5.48], [6.792, 0.996, 9.78], [3.998, 4.57, 11.301], [6.929, 9.74, 11.709], [7.854, 5.862, 6.194], [1.434, 7.113, 6.177], [0.432, 9.525, 12.28], [2.942, 8.255, 9.853], [1.994, 0.681, 5.912], [9.397, 4.352, 7.565], [1.579, 8.693, 13.092], [10.284, 10.14, 10.942], [1.255, 3.496, 11.943], [1.016, 7.154, 13.092], [5.25, 7.734, 11.32], [5.011, 2.874, 6.277], [5.503, 6.865, 5.976], [4.252, 7.87, 5.984], [7.78, 7.4, 10.585], [3.011, 8.566, 12.336], [0.961, 0.5, 10.245], [9.069, 6.907, 8.29], [4.816, 9.271, 5.268], [9.782, 8.966, 9.928], [3.367, 6.066, 11.292], [6.784, 3.609, 11.839], [2.5, 8.381, 8.333], [2.096, 2.129, 6.668], [8.59, 2.023, 6.469], [3.646, 7.652, 11.187], [5.71, 4.23, 5.696], [5.738, 3.947, 8.96], [10.414, 6.289, 12.301], [9.65, 8.57, 15.213], [7.416, 0.735, 11.269], [0.337, 4.736, 12.448], [1.685, 7.072, 7.797], [0.053, 6.23, 6.059], [9.991, 10.393, 6.186], [1.025, 9.971, 6.411], [5.328, 4.298, 12.176], [6.66, 10.376, 8.647], [6.28, 5.552, 6.483], [3.852, 8.416, 7.451], [5.303, 1.534, 5.395], [3.381, 3.003, 6.242], [5.571, 2.79, 7.821], [1.128, 8.597, 5.582], [0.958, 2.331, 13.073], [5.718, 0.02, 5.842], [2.946, 6.941, 5.492], [3.066, 7.849, 18.908], [8.33, 4.134, 19.197], [6.382, 9.182, 22.912], [8.165, 7.705, 17.154], [9.921, 0.016, 19.094], [6.379, 3.935, 22.913], [6.969, 6.173, 15.234], [8.132, 3.609, 24.724], [8.131, 8.861, 24.725], [4.629, 5.05, 23.207], [1.104, 2.568, 20.938], [10.001, 5.358, 19.079], [9.804, 1.392, 20.563], [9.88, 9.184, 22.908], [1.138, 1.167, 24.672], [8.13, 10.298, 23.198], [10.274, 7.459, 16.805], [1.118, 3.949, 19.501], [6.721, 6.293, 17.264], [9.883, 1.209, 22.717], [4.632, 1.167, 24.671], [2.878, 3.936, 22.914], [4.802, 0.572, 16.589], [10.051, 7.931, 18.835], [4.632, 10.297, 23.199], [4.676, 2.493, 20.705], [1.128, 3.607, 24.732], [6.446, 5.254, 19.16], [1.16, 0.078, 21.009], [6.381, 6.46, 22.722], [2.88, 7.713, 24.303], [4.628, 7.853, 20.933], [2.88, 2.46, 24.299], [2.88, 6.634, 20.679], [9.881, 2.463, 24.3], [2.929, 10.42, 19.033], [1.063, 9.335, 19.289], [1.126, 8.86, 24.726], [1.13, 5.048, 23.206], [9.857, 6.737, 20.578], [2.727, 2.801, 18.994], [2.883, 1.213, 22.711], [7.989, 2.59, 20.52], [4.626, 9.251, 19.486], [4.626, 3.607, 24.727], [6.365, 6.672, 20.616], [2.862, 1.426, 20.561], [9.884, 3.932, 22.913], [8.123, 1.17, 24.669], [1.178, 5.297, 21.08], [1.137, 6.42, 24.675], [1.129, 10.3, 23.198], [1.176, 7.846, 20.737], [2.885, 6.463, 22.719], [2.879, 9.188, 22.917], [9.88, 6.459, 22.722], [8.132, 6.419, 24.677], [1.637, 6.325, 16.707], [6.382, 1.35, 20.592], [6.379, 1.21, 22.713], [4.632, 8.857, 24.725], [6.381, 7.711, 24.304], [6.206, 2.507, 18.482], [7.685, 0.298, 17.041], [9.881, 7.715, 24.301], [8.214, 5.303, 21.009], [8.074, 7.8, 20.52], [6.378, 2.462, 24.297], [8.132, 5.049, 23.204], [4.631, 6.417, 24.681], [4.614, 5.58, 17.16], [4.566, 5.311, 21.016], [1.76, 1.466, 15.902], [2.739, 5.402, 19.004], [4.557, 3.998, 19.219], [1.19, 9.009, 17.244], [8.976, 6.802, 12.975], [7.83, 4.184, 12.897], [4.576, 0.017, 21.083], [8.346, 7.461, 14.583], [1.918, 9.343, 14.49], [8.136, 4.246, 15.01], [7.871, 4.652, 17.268], [7.139, 8.604, 14.287], [6.005, 7.774, 18.742], [9.866, 3.021, 15.435], [6.338, 1.399, 16.965], [3.84, 8.087, 16.485], [8.115, 0.115, 21.052], [9.525, 6.038, 15.545], [3.21, 6.718, 17.367], [6.221, 10.437, 19.115], [1.018, 2.724, 14.907], [6.716, 2.566, 15.709], [1.936, 4.121, 15.131], [8.098, 9.248, 18.843], [9.966, 2.84, 18.999], [2.692, 10.081, 16.194]]}, "structure_after_r2SCAN": {"cell_angstrom": [10.5, 10.5, 30.0], "elements": "O Si O Si O O O O O O Si O Si O O O O Si O Si O O O Si O O Si O O O O Si Si Si O O Si O Si O O O O O O O Si Si Si O Si O Si Si O Si O O O O Si O Si Si O O O O O O Si O O Hf O O O O O O O Hf O O Hf O O Hf Hf Hf Hf O O O O O Hf O O O O O Hf O Hf Hf Hf O Hf O Hf Hf O O O Hf O Hf Hf O O O O Hf O O O O O O Hf O O Hf O O Hf O O Hf Hf O O O O O Lu O O O O Mo O Lu O O O O Mo O O O Mo O Mo O O Lu O Lu", "tags": "10001100010110110101101110011001111100011100111000100111100001000000010011211212221112221112221121211221212112211211211221221222211222112112221111111111111111111111111111", "positions_angstrom": [[0.973, 3.035, 10.406], [8.499, 0.38, 6.492], [6.005, 5.307, 8.084], [9.253, 5.872, 7.026], [6.725, 1.883, 12.11], [6.853, 3.746, 10.158], [2.183, 1.842, 8.272], [8.112, 10.235, 7.935], [0.698, 2.908, 6.352], [6.211, 8.975, 9.288], [9.8, 2.844, 7.199], [10.146, 6.428, 10.704], [0.967, 1.802, 9.363], [5.594, 0.103, 7.465], [2.824, 3.662, 12.04], [9.009, 0.608, 11.31], [1.512, 9.627, 7.941], [6.517, 8.413, 10.762], [10.091, 1.973, 8.536], [9.163, 7.392, 9.836], [4.312, 4.093, 9.759], [7.318, 10.379, 5.48], [6.791, 0.974, 9.792], [3.97, 4.52, 11.293], [6.897, 9.68, 11.714], [7.854, 5.862, 6.194], [1.434, 7.113, 6.177], [0.382, 9.456, 12.278], [2.918, 8.243, 9.859], [1.994, 0.681, 5.912], [9.397, 4.352, 7.565], [1.459, 8.537, 13.079], [10.241, 10.096, 10.949], [1.247, 3.395, 11.94], [0.852, 7.022, 13.069], [5.192, 7.717, 11.31], [5.011, 2.874, 6.277], [5.503, 6.865, 5.976], [4.252, 7.87, 5.984], [7.712, 7.344, 10.568], [2.907, 8.426, 12.362], [0.91, 0.451, 10.232], [9.069, 6.907, 8.29], [4.816, 9.271, 5.268], [9.729, 8.91, 9.959], [3.334, 6.01, 11.27], [6.731, 3.518, 11.817], [2.5, 8.381, 8.333], [2.096, 2.129, 6.668], [8.59, 2.023, 6.469], [3.594, 7.596, 11.183], [5.71, 4.23, 5.696], [5.738, 3.947, 8.96], [10.279, 6.119, 12.287], [9.371, 8.166, 15.176], [7.379, 0.674, 11.281], [0.27, 4.585, 12.447], [1.685, 7.072, 7.797], [0.053, 6.23, 6.059], [9.991, 10.393, 6.186], [1.025, 9.971, 6.411], [5.302, 4.246, 12.168], [6.66, 10.376, 8.647], [6.28, 5.552, 6.483], [3.852, 8.416, 7.451], [5.303, 1.534, 5.395], [3.381, 3.003, 6.242], [5.571, 2.79, 7.821], [1.128, 8.597, 5.582], [0.973, 2.15, 12.993], [5.718, 0.02, 5.842], [2.946, 6.941, 5.492], [2.8, 7.318, 18.828], [8.021, 3.585, 19.11], [6.101, 8.63, 22.805], [7.883, 7.22, 17.058], [9.653, -0.519, 19.022], [6.099, 3.383, 22.806], [6.743, 5.737, 15.148], [7.852, 3.057, 24.617], [7.851, 8.308, 24.618], [4.349, 4.497, 23.1], [0.827, 2.022, 20.829], [9.703, 4.804, 18.989], [9.527, 0.861, 20.468], [9.6, 8.631, 22.801], [0.858, 0.615, 24.564], [7.85, 9.746, 23.091], [10.026, 7.015, 16.697], [0.829, 3.402, 19.391], [6.454, 5.805, 17.162], [9.603, 0.656, 22.61], [4.352, 0.615, 24.564], [2.597, 3.384, 22.807], [4.627, 0.132, 16.529], [9.78, 7.398, 18.745], [4.351, 9.745, 23.092], [4.411, 1.949, 20.567], [0.848, 3.055, 24.625], [6.167, 4.746, 19.06], [0.908, -0.468, 20.91], [6.1, 5.907, 22.615], [2.6, 7.161, 24.196], [4.35, 7.313, 20.845], [2.6, 1.908, 24.192], [2.601, 6.081, 20.571], [9.6, 1.91, 24.192], [2.671, 9.894, 18.902], [0.781, 8.79, 19.208], [0.846, 8.308, 24.619], [0.85, 4.495, 23.099], [9.579, 6.183, 20.471], [2.45, 2.263, 18.894], [2.603, 0.661, 22.604], [7.727, 2.053, 20.477], [4.359, 8.719, 19.397], [4.346, 3.055, 24.62], [6.085, 6.147, 20.52], [2.592, 0.889, 20.448], [9.603, 3.38, 22.806], [7.843, 0.618, 24.562], [0.904, 4.738, 20.973], [0.856, 5.867, 24.568], [0.849, 9.747, 23.091], [0.904, 7.288, 20.643], [2.605, 5.911, 22.612], [2.599, 8.635, 22.81], [9.6, 5.907, 22.615], [7.852, 5.867, 24.57], [1.38, 5.888, 16.604], [6.12, 0.822, 20.498], [6.098, 0.657, 22.606], [4.351, 8.304, 24.618], [6.101, 7.159, 24.196], [6.075, 2.036, 18.408], [7.508, -0.221, 16.997], [9.6, 7.163, 24.194], [7.925, 4.75, 20.912], [7.803, 7.246, 20.426], [6.098, 1.91, 24.19], [7.852, 4.497, 23.097], [4.35, 5.864, 24.574], [4.355, 5.093, 17.049], [4.28, 4.757, 20.904], [1.657, 1.109, 15.87], [2.457, 4.87, 18.873], [4.286, 3.481, 19.096], [0.931, 8.547, 17.179], [8.813, 6.537, 12.947], [7.809, 4.018, 12.876], [4.294, -0.526, 20.984], [8.05, 7.084, 14.529], [1.75, 9.101, 14.521], [8.047, 3.842, 14.979], [7.614, 4.177, 17.178], [6.852, 8.219, 14.195], [5.741, 7.269, 18.663], [9.795, 2.639, 15.362], [6.186, 0.909, 16.892], [3.594, 7.633, 16.42], [7.832, -0.441, 20.94], [9.324, 5.6, 15.467], [2.958, 6.24, 17.26], [5.93, 9.936, 19.01], [0.96, 2.37, 14.85], [6.61, 2.045, 15.635], [1.87, 3.755, 15.156], [7.821, 8.737, 18.77], [9.669, 2.294, 18.91], [2.508, 9.699, 16.274]]}, "run_times": ["melt and quench of 2 cells with the learned potential PET-MAD, 64 runs (170 atoms): 2,502 to 6,261 s each on 4 vCPUs (AMD EPYC, Intel Xeon).", "r²SCAN relaxation, 128 runs (170 atoms): 121 to 1,230 s each on 16 vCPUs (AMD EPYC, Intel Xeon).", "HSE06 single point, 4 runs (170 atoms): 420 to 879 s each on 16 vCPUs (AMD EPYC)."]}